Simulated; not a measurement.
{"formula": "HgZnS2", "space_group": "Pna2_1", "property": "refractive index and optical absorption", "method": {"name": "r²SCAN by independent particles, moved to HSE06's gap, without excitons, local fields, phonons or spin–orbit coupling", "program": "dft", "known_error": "In our tests on 54 crystals with direct gaps over 1.2 eV, it missed the refractive index measured below the gap by 3% on average, while Abbe numbers were about a quarter too high, and absorption near the edge was often only half the measured."}, "notes": ["If p, d or f levels of Hg form a band edge, spin–orbit coupling mixes them, which can shrink the spread between polarisations.", "The onsets share the error of HSE06's gap. In our tests on 150 semiconductors to which it gave 1 to 4 eV, HSE06 missed the measured gap by 0.3 eV on average, and was up to about 1 eV too narrow in ionic ones."], "caution": "The crystal's structure or ground state is in some doubt; see the notes after the results.", "values": {"refractive_index_at_long_wavelengths": 2.52, "electronic_permittivity": 6.35, "refractive_index_at_589_nm": 2.77, "refractive_index_at_589_nm_by_polarisation": {"along a": 2.72, "along b": 2.77, "along c": 2.81}, "birefringence_at_long_wavelengths": 0.044, "birefringence_at_589_nm": 0.095, "abbe_number": null, "onset_of_direct_absorption_at_1_per_μm_eV": 1.76, "onset_above_band_gap_eV": 0.04, "onset_of_direct_absorption_at_10_per_μm_eV": 3.05, "direct_absorption_at_589_nm_per_μm": 4.8, "efficiency_of_an_ideal_solar_cell_0.5_μm_thick_by_direct_absorption_percent": 27.0}, "structure": {"cell": {"a": 6.876, "b": 8.001, "c": 6.549}, "sites": [["Hg", "4a", 0.0878, 0.1244, 0], ["Zn", "4a", 0.0781, 0.6258, 0.0032], ["S", "4a", 0.0664, 0.6099, 0.6467], ["S", "4a", 0.0975, 0.1397, 0.6096]], "relaxed_in": "r²SCAN", "starting_structure": "a calculated one from the Alexandria database"}, "ground_state": {"method": "r²SCAN", "program": "dft", "energy_above_hull_meV_per_atom": 22, "magnetic_order": "none"}, "notes_on_the_results": {"notes": ["Every transition is moved up by 0.64 eV, which makes the least direct gap 1.72 eV, as in HSE06. That is also its band gap.", "The transition across r²SCAN's least direct gap, at Γ, is allowed: its Kane energy 2|p|²/m is 5.09 eV, as a mean over polarisations (7.3 along a, 7.9 along b and 0.00 along c). That is summed over the 2 transitions within about 0.03 eV of the lowest. Another strong transition lies only 0.10 eV higher, and isn't counted.", "Some polarisation reaches 1 per μm at 1.74 eV, and at 1.83 eV all of them do, a spread of 0.09 eV. By axis, it is first reached at 1.74 eV along a, 1.74 eV along b and 1.83 eV along c.", "Up to 9 eV, the mean ε₂, smoothed, has peaks of 7.2 at 4.5 eV and 9.5 at 7.7 eV.", "Light of 589 nm lies above the direct gap, so the index there is the real part of a complex one, which we haven't tested and which can change fast with the wavelength. The mean index doesn't rise from 656 nm to 486, where it is 2.80 and 2.74, so it has no Abbe number.", "Sunlight (AM1.5G) offers 22.0 mA/cm² above the band gap of 1.72 eV, of which a film 500 nm thick on a mirror, with no reflection at its front, absorbs 20.7. With only the radiative loss of a perfect absorber with that gap, a film's efficiency would be 27.0%.", "The remaining notes are on the crystal's structure and ground state.", "Without spin–orbit coupling, a narrow gap in r²SCAN of a compound of Sb, Te, Hg or Tl can be too wide as well as too narrow."]}, "run_times": {"this_property": ["HSE06 single point with band energies (16 atoms, 54 k-points, bands at 3 k-points): 70 s on 16 vCPUs (AMD EPYC).", "r²SCAN single point with independent-particle optics, 2 runs (16 atoms, 48 k-points): 36 s (1 k-point for the optics, 24 empty bands) and 11 min (68 empty bands) on 4 vCPUs (AMD EPYC).", "Together these used 64 vCPU-minutes."]}}